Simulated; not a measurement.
{"formula": "MnNiGe", "space_group": "P-62m", "property": "magnetocrystalline anisotropy and orbital moments", "method": {"name": "r²SCAN with spin–orbit coupling, in the projected form, by second variation, summed by tetrahedra, without the spins' canting", "program": "dft", "known_error": "On 20 ferromagnetic metals in our tests, given their measured structures and orders, it had the measured easy direction for 16 and the anisotropy constant within a factor of two for 10, but another order can reverse its sign. r²SCAN has no unique form for spins that can tilt. On 60 random magnets with small cells, in the DFT code but with smearing, older PAW data and coarser k-meshes, the spin–orbit part in its multicollinear form, which we trust less, differed from the projected form's by a median of 21%, and had the other sign for 6."}, "notes": ["These values belong to the calculated collinear order, which may well not be the real one, and another order would have others.", "The anisotropy is for 0 K, and includes the dipolar energy. We haven't tested the orbital moments against measurements.", "An element's sites are numbered as they come in the structure.", "The remaining notes are on the crystal's structure and ground state.", "r²SCAN can give a metal moments that are too large, or that the real one lacks, and can choose the wrong order.", "r²SCAN's large moments on Mn made several metals' volumes over 5% too large in our tests."], "caution": "Some of these results are doubtful; see the notes after them.", "structure": {"cell": {"a": 6.125, "c": 3.67}, "sites": [["Mn", "3f", 0.4251, 0, 0], ["Ni", "3g", 0.7527, 0, 0.5], ["Ge", "1a", 0, 0, 0], ["Ge", "2d", "1/3", "2/3", 0.5]], "relaxed_in": "r²SCAN", "starting_structure": "a calculated one from the Alexandria database"}, "values": {"anisotropy_constant_MJ_per_m3": 0.033, "anisotropy_energy_meV_per_magnetic_atom": 0.0083, "easy_axis": "c", "direction_is_clear_of_the_k_point_error": false, "spin_magnetisation_T": 1.04, "orbital_moments_μB": {"spins along c": {"Mn": 0.014, "Ni": 0.003}, "spins along a": {"Mn": 0.014, "Ni": 0.002}}}, "ground_state": {"method": "r²SCAN", "program": "dft", "energy_above_hull_meV_per_atom": 0, "magnetic_order": "ferromagnetic", "kind_of_order_is_decided_in_this_method": false}, "notes_on_the_results": {"notes": ["Spin–orbit coupling is added to the collinear state by second variation. In r²SCAN the spin moments within atomic spheres are Mn 3.65, Ni 0.05, Ge1 −0.06, Ge2 −0.12 μB.", "The easy axis comes out as c. Spins at right angles to it, along a, cost 0.0083 meV per magnetic atom more, so K = 0.033 MJ/m³, to within about 0.054 from the k-points and how they are summed. K is too near its error, so which direction is easier isn't settled.", "In meV per magnetic atom, the energy along a less that along c is made of +0.0383 from spin–orbit coupling in second variation with smearing, −0.0066 from removing the smearing and −0.0234 from the dipolar fields between the atoms (without a sample's shape). Half the change in each element's spin–orbit energy is Mn +0.0099, Ni +0.0341, Ge −0.0067. That splits what two elements cause together equally between them, and would add up to the first part if second order were exact.", "Orbital moments are means over a site's atoms, projected on orthogonalised (Löwdin) atomic orbitals, in second variation, and positive where parallel to the atom's spin.", "The anisotropy field 2|K|/M would be 0.080 T and the hardness 0.20, but no field, magnetic hardness or energy product is given as a value, since K's sign isn't settled.", "The dipolar part is summed over the spin density of the run without spin–orbit coupling. It leaves out each atom's field on itself, taking an atom to be all the points that lie nearest to it. With touching spheres as the atoms, it would be −0.0233 meV per magnetic atom, in place of −0.0234.", "In its projected form, r²SCAN sees the spin density only along the direction that is being tested, so a tilt of the spins away from that direction has no exchange field. Symmetry lets the spins cant when they lie along some of these directions. The projected form leaves out the energy of that canting, which can exceed the whole anisotropy, and reverse its sign.", "The finest k-mesh has 2,880 points. The directions' energies are summed on it by tetrahedra, which have no smearing but converge more slowly with the k-mesh. The density, the spin and orbital moments and the elements' shares have a Gaussian smearing of 0.1 eV. The PAW data and the cutoff, of 528 eV, are the defaults of the DFT code.", "The remaining notes are on the crystal's structure and ground state.", "The magnetic order is undecided, since the lowest states are too close to rank with confidence."]}, "run_times": {"this_property": ["r²SCAN single point (9 atoms, 360 k-points, spin-polarised): 17 s on 4 vCPUs (Intel Xeon).", "NumPy and SciPy, dipolar sum over the spin density: 3 s on 4 vCPUs (Intel Xeon).", "r²SCAN single point with force-theorem magnetic anisotropy, continued from the converged state (9 atoms, 360 k-points, 2,880-point k-mesh for the non-self-consistent bands, spin-polarised): 2.5 min on 4 vCPUs (Intel Xeon).", "Together these used 11 vCPU-minutes."]}}